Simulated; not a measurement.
{"series": "The resistivity of foreign atoms on the Si site of OsSi (CsCl type)", "what_changes": "the foreign element", "about": "These values are gathered from the members' own records, and the series may have further members that aren't given here. A pair of members is compared in the methods that have both. The methods disagree on it if two put it in opposite orders, each by more than any stated margin, and it's otherwise too close to tell if one is within that margin. Signs are counted likewise. A percentage is null where the mean size is within the margin. Agreement between methods doesn't show that they're right.", "quantities": [{"quantity": "the added resistivity in the dilute limit, in µΩ·cm per at.%, as a mean over directions", "methods_and_checks": ["The cold residual resistivity of a lone relaxed defect, by plane-wave PAW DFT, with no spin–orbit coupling. This method passed its lab check on elemental metals. The main method differed from the measured residual resistivities of 67 solutes and vacancies, in 12 elemental metals, by 30% on average, where our limit for passing is 35%. The 6 vacancies were off by a factor of 1.6 on average (5 too high), and the 12 solutes in cobalt by a factor of 1.6 on average (11 too low). The worst was a magnetic solute, too low by a factor of 4.9 in r²SCAN, but within a quarter in three other functionals. The main method differed from 6 less certain values, among them Ru's only two, by a factor of 2.3 on average. We found no measurement for Rh, Ir or a compound."], "members": [{"member": "C bound to a vacancy on the Si site", "note": "Spin–orbit coupling, which these values lack, raises the small cell's by 84%.", "r²SCAN": 9.26, "PBEsol": 8.51, "RPBE": 8.43, "LAK": 10.4}, {"member": "N bound to a vacancy on the Si site", "note": "Spin–orbit coupling, which these values lack, raises the small cell's by 65%.", "r²SCAN": 17.7, "PBEsol": 16.1, "RPBE": 15.5, "LAK": 18.5}, {"member": "O", "note": "Spin–orbit coupling, which these values lack, raises the small cell's by 58%. In r²SCAN it's only metastable, since the same atoms are 0.32 eV lower as a pair: O bound to a vacancy on the Si site. But that pair is the higher in PBEsol.", "r²SCAN": 12.7, "PBEsol": 12.2, "RPBE": 12.0, "LAK": 13.3}, {"member": "Cl", "note": "The small cell's value is 19% lower, so the large one's may not have converged. Spin–orbit coupling, which these values lack, raises the small cell's by 205%.", "r²SCAN": 15.4, "PBEsol": 12.8, "RPBE": 12.6, "LAK": 17.0}], "agreement": {"margin": 0.1, "all methods": {"on_each_member's_sign": {"agree": 4, "disagree": 0}, "on_each_pair's_order": {"agree": 6, "disagree": 0}}, "PBEsol against r²SCAN": {"on_each_member's_sign": {"agree": 4, "disagree": 0}, "on_each_pair's_order": {"agree": 6, "disagree": 0}, "mean_difference": -1.36, "mean_absolute_difference_as_percent_of_the_mean_size": 9.9, "mean_absolute_difference_in_changes_between_members_as_percent_of_their_mean_size": 25.5}, "RPBE against r²SCAN": {"on_each_member's_sign": {"agree": 4, "disagree": 0}, "on_each_pair's_order": {"agree": 6, "disagree": 0}, "mean_difference": -1.63, "mean_absolute_difference_as_percent_of_the_mean_size": 11.9, "mean_absolute_difference_in_changes_between_members_as_percent_of_their_mean_size": 27.4}, "LAK against r²SCAN": {"on_each_member's_sign": {"agree": 4, "disagree": 0}, "on_each_pair's_order": {"agree": 6, "disagree": 0}, "mean_difference": 1.04, "mean_absolute_difference_as_percent_of_the_mean_size": 7.5, "mean_absolute_difference_in_changes_between_members_as_percent_of_their_mean_size": 11.9}}}]}